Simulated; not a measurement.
{"title": "Selective deposition: a molecule's loss from a full layer of Si(nPr)(OMe)₃ [trimethoxy(propyl)silane] on amorphous HfO₂ with 6.7 OH per nm², by heat", "notation": "A star marks what is bound to the surface. Where an atom or a bond is called the face's, it may be the layer's.", "scope": "Only a few sorts of loss were searched, and “the by-product” is whatever leaves the layer. The molecule's going back as it came isn't among them. A step that takes a proton of the face's was tried only for a molecule with one nearby. No other isomer of what leaves was searched.", "series": [{"series": "Selective deposition: a molecule's loss from a layer of Si(nPr)(OMe)₃ [trimethoxy(propyl)silane] on each surface, by heat", "what_changes": "the surface"}, {"series": "Selective deposition: a molecule's loss from a layer of each inhibitor on amorphous HfO₂ with 6.7 OH per nm², by heat", "what_changes": "the inhibitor"}], "method": {"slab": "The slab was cut from a glass that the learned potential PET-MAD-S 1.6 quenched from the melt, and that r²SCAN+rVV10 relaxed to zero stress. Its lower part is held, and carries three split water molecules. That potential placed the water, and annealed the slab, and r²SCAN+rVV10 then chose among several forms. It carries a layer of SiC₅H₁₃O₂ from Si(nPr)(OMe)₃, held by Si–O bonds, in place of some of the face's H (Si(nPr)(OMe)₃ + H* → SiC₅H₁₃O₂* + CH₄O), with 3 in the cell, or 2.5 per nm². Learned potentials proposed that packing, and it's full by our own criterion. For each sort of loss up to three molecules were tried, from the half that the potential finds better held (or the nearest pairs, for a disulfide), and the easiest is given. A weaker one may go sooner, and the last ones later. For this record DFT relaxed all but the 49 held atoms of the slab's 165 (Hf₂₈Si₃C₁₅H₅₀O₆₉), in a periodic cell of 11.05 by 10.82 Å at 92° (1.19 nm²) that is 32.5 Å high.", "dft": "Plane-wave PAW DFT, with a cutoff of 540 eV (around which the plane waves fade out), the Γ point alone, Gaussian smearing of 0.01 eV and a dipole correction. Each gas is one molecule in a box, at the same cutoff. Structures were converged on r²SCAN+rVV10's own forces, to 0.03 eV/Å unless a doubt says otherwise, by our optimiser, in which a learned potential only chooses the next point. Each energy is then a single point with a search for lower electronic states, magnetic ones included. The values in HSE06-D3(BJ), optB88-vdW, rev-vdW-DF2 and ωB97M-V are such single points on r²SCAN+rVV10's structures, and not those methods' own minima or saddles.", "search_for_reactions": "The sorts of reaction were chosen by rule, from the molecule's groups and the face's sites. Each was searched with the potential PET-MAD (PET-MAD-S 1.6, learned from r²SCAN without spin), with D3(BJ) added, from many conformers at a few sites of each kind, by climbing from half-made bonds and by driving them. DFT followed the likeliest paths of the likeliest sorts, going by their tops and by how firmly their products are held. A product is its own path's, and a lower one may lie at another site. A saddle has a negative curvature in DFT, and was followed down on both sides. No barrier was searched for between the layer and a path's own start. A lower path, or another reaction altogether, may exist.", "warnings": "The optimiser's points go through the program's interface for dynamics, which can warn of a trajectory's energy whenever the search jumps to an unrelated structure. A real change of electronic state at a given structure shows against its single point, and is then listed as a doubt.", "states": "All of these are r²SCAN+rVV10's, unless a key names another method. An atom's number is its place in the cell, and a bonded neighbour is any atom within about 1.3 times the sum of the covalent radii, which at a saddle can be a mere contact. Energies count from the surface before the step, with any arriving gas far away. An imaginary wavenumber is from DFT's curvature along a direction that the optimiser's model gave, so its size is a lower limit. A slab's gap and edges are those of the whole thin slab at its k-points, surface states and underside included, so they aren't the material's own. Where a molecule has no bound empty level, its LUMO is a state of its box. The dipole is the whole cell's, and is positive where its positive end is on top. Lists of vibrations hold the other atoms still, and so can give a smaller imaginary one. Positions are those of the molecule and the atoms that hold it, with the vacuum along +z."}, "known_errors": ["This method's transition states missed our check against measurements: r²SCAN+rVV10 put 18 of 19, mostly of small molecules on silicon and metals, lower against the gas than experiments do, and was off by 0.38 eV on average (76% of their mean size, or 3.7 decades in a rate at 250 °C), and rev-vdW-DF2 by 0.30 eV (59%). A second check judged r²SCAN+rVV10's mean errors by pass marks that we fixed beforehand. Its measurements are mostly of small molecules, and its desorptions mostly of weakly bound ones, near 200 K. The 55 free-energy barriers to desorption from metals were 22% off, mostly too high, which passes, but is no better than guessing one value for all (rev-vdW-DF2 was 30% off, mostly too low, and misses). Without Au and Ag r²SCAN+rVV10's error is 32%, which would miss. The 31 on bare oxides and graphite were 18% off, which passes (rev-vdW-DF2 was 29% off, and misses). The 20 prefactors of desorption were 1.5 decades off, mostly too high, which only just passes, but is no better than guessing one value for all. The 16 free-energy barriers to a first reaction on metals were 26% off, mostly too low, which misses (rev-vdW-DF2 was 26% off, mostly too low, and misses). The 14 free-energy barriers to a layer's decomposition on metals were 51% off, mostly too high, which misses, and is no better than guessing one value for all (rev-vdW-DF2 was 50% off, and misses). The worst was four times too high, in a perfect layer that left its fragments no free site, and 3 more layers gave no value. The 10 chances that a precursor reacts at a collision were 4.2 decades off, too high in 8, which misses, and is no better than guessing one value for all (rev-vdW-DF2 was 4.0 decades off, too high in 8, and misses). About half of those references are our estimates from the dose that saturates a face, whereas the calculation is for its best site. The 12 chances that H₂ or CH₄ reacts at a collision with a metal were 1.6 decades off, too high in 12, which passes (rev-vdW-DF2 was 1.0 decades off, too high in 10, and passes). The 43 full layers' densities were 27% off, which misses. On metals the outcome was right for 42 of 43 molecules that react on heating, and 18 of 27 that leave whole, which misses. Another 5 of its slowest cases hadn't ended. No rate was checked for a precursor of Mo, Ru or Hf, on a native oxide, or for any precursor on a layer.", "Outside the rates, energies are electronic ones, extrapolated to no smearing, with no zero-point, thermal or entropy terms and no spin–orbit coupling. They hold for this slab and coverage, and the slab's size wasn't varied for this case.", "The layer is one small, perfect patch, and its neighbours' rearranging adds noise to every energy. A molecule beside a gap, a step or an earlier loss may go much sooner. One that has made further bonds to the face or to its neighbours, which this layer leaves out, may go much later.", "These are calculated steps on ideal slabs, and no forecast of whether or where a film grows, even where the methods agree. A rule that we built on such steps called 22 of 50 published cases of selective deposition rightly (44%), where always saying “no selectivity” gets 25."], "doubts": ["This is one patch of 1.2 nm² of one glass, whose sites differ from each other and from other patches'.", "Some of these results are doubtful; see the notes after them."], "reactions": [{"sort": "leaving with a proton of the face's", "equation": "C₅H₁₃O₃Si* + H* → C₅H₁₄O₃Si", "reacting_bonds": {"where_the_path's_search_began": "with the proton of an OH bonded to two Hf, for the first molecule that was tried", "bonds_to_form": ["H100–O101"], "bonds_to_break": ["O70–H100"], "bonds_free_to_break_or_stay": ["O141–Hf71", "O101–Hf55"]}, "outcome": "One saddle was found on the path.", "doubts": ["Some of these results are doubtful; see the notes after them."], "values": [{"quantity": "energy of the highest saddle, from the surface before it", "eV": {"r²SCAN+rVV10": 1.17, "HSE06-D3(BJ)": 1.13, "optB88-vdW": 1.1, "rev-vdW-DF2": 1.03, "ωB97M-V": 1.3}, "agreement": "The slab's 5 methods with dispersion agree on the sign, and span 0.27 eV, or 23% of r²SCAN+rVV10's value."}, {"quantity": "reaction energy with all the products on the surface, from the surface before it", "eV": {"r²SCAN+rVV10": 1.12, "HSE06-D3(BJ)": 1.07, "optB88-vdW": 1.06, "rev-vdW-DF2": 0.99, "ωB97M-V": 1.21}, "agreement": "The slab's 5 methods with dispersion agree on the sign, and span 0.22 eV, or 20% of r²SCAN+rVV10's value."}, {"quantity": "reaction energy with the by-product in the gas, from the surface before it", "eV": {"r²SCAN+rVV10": 2.25, "HSE06-D3(BJ)": 2.2, "optB88-vdW": 2.3, "rev-vdW-DF2": 1.91, "ωB97M-V": 2.36}, "agreement": "The slab's 5 methods with dispersion agree on the sign, and span 0.45 eV, or 20% of r²SCAN+rVV10's value."}, {"quantity": "desorption energy of the by-product, which includes the surface's relaxation afterwards, with no barrier searched for", "eV": {"r²SCAN+rVV10": 1.13, "HSE06-D3(BJ)": 1.13, "optB88-vdW": 1.25, "rev-vdW-DF2": 0.92, "ωB97M-V": 1.15}, "agreement": "The slab's 5 methods with dispersion agree on the sign, and span 0.33 eV, or 29% of r²SCAN+rVV10's value."}], "states": [{"state": "the path's start", "is": "a minimum", "energy_eV": 0.55, "lengths_Å": {"H100–O101": 2.46, "O70–H100": 0.98, "O141–Hf71": 3.73, "O101–Hf55": 2.11}}, {"state": "the saddle", "is": "a saddle", "energy_eV": 1.17, "lengths_Å": {"H100–O101": 1.17, "O70–H100": 1.25, "O141–Hf71": 3.75, "O101–Hf55": 2.57}, "angles_deg": {"O70–H100–O101": 158, "Hf55–O101–H100": 59}, "imaginary_wavenumber_per_cm": 395, "bonded_neighbours_Å": {"Hf55": "O70 2.00, O81 2.02, O72 2.14, O51 2.16, O94 2.19, O96 2.22, O101 2.57, H100 2.20", "O70": "H100 1.25, Hf55 2.00, Hf71 2.03", "Hf71": "O56 2.00, O70 2.03, O80 2.07, O98 2.09, O67 2.25, O61 2.26", "H100": "O101 1.17, O70 1.25, Hf55 2.20", "O101": "H100 1.17, Si124 1.62, Hf55 2.57", "O141": "C140 1.42, Si124 1.64"}, "bader_charges_e": {"Hf55": 2.73, "O70": -1.31, "Hf71": 2.72, "H100": 0.61, "O101": -1.53, "O141": -1.42}, "gap_eV": {"r²SCAN+rVV10": 4.29, "HSE06-D3(BJ)": 5.13}, "dipole_e_Å": 0.83}, {"state": "the path's end", "is": "a minimum", "energy_eV": 1.12, "lengths_Å": {"H100–O101": 1.02, "O70–H100": 1.52, "O141–Hf71": 3.87, "O101–Hf55": 3.08}, "bonded_neighbours_Å": {"Hf55": "O70 1.95, O81 2.01, O72 2.14, O51 2.15, O94 2.19, O96 2.24", "O70": "Hf55 1.95, Hf71 2.01", "Hf71": "O70 2.01, O56 2.01, O80 2.08, O98 2.10, O67 2.26, O61 2.27", "H100": "O101 1.02", "O101": "H100 1.02, Si124 1.63", "O141": "C140 1.42, Si124 1.64"}, "bader_charges_e": {"Hf55": 2.71, "O70": -1.31, "Hf71": 2.71, "H100": 0.63, "O101": -1.51, "O141": -1.42}, "gap_eV": {"r²SCAN+rVV10": 4.26, "HSE06-D3(BJ)": 5.12}, "dipole_e_Å": 0.82}, {"state": "the surface after the step", "is": "a minimum", "bonded_neighbours_Å": {"Hf55": "O70 1.92, O81 2.01, O72 2.17, O51 2.19, O94 2.19, O96 2.25", "O70": "Hf55 1.92, Hf71 1.99", "Hf71": "O70 1.99, O56 2.03, O80 2.08, O98 2.09, O67 2.26, O61 2.29"}, "bader_charges_e": {"Hf55": 2.69, "O70": -1.31, "Hf71": 2.71}, "gap_eV": {"r²SCAN+rVV10": 4.22, "HSE06-D3(BJ)": 5.18}, "band_edges_from_the_vacuum_eV": {"r²SCAN+rVV10": {"highest_filled": -5.23, "lowest_empty": -1.01}, "HSE06-D3(BJ)": {"highest_filled": -5.91, "lowest_empty": -0.73}}, "dipole_e_Å": 0.75}, {"state": "the leaving gas", "is": "a molecule of SiC₅H₁₄O₃", "lengths_Å": {"H100–O101": 0.96}, "bonded_neighbours_Å": {"H100": "O101 0.96", "O101": "H100 0.96, Si124 1.64", "O141": "C140 1.42, Si124 1.64"}, "bader_charges_e": {"H100": 0.6, "O101": -1.43, "O141": -1.42}, "homo_lumo_gap_eV": {"r²SCAN+rVV10": 6.56, "HSE06-D3(BJ)": 7.05}}], "vibrations_at_its_top": {"method": "r²SCAN+rVV10, harmonic, with imaginary wavenumbers written as negative", "moving_atoms": "C5H15HfO4Si", "zero_point_energy_less_the_reactants_eV": -0.13, "wavenumbers_per_cm": [3484, 3095, 3084, 3083, 3080, 3076, 3067, 3059, 3033, 3006, 3001, 2996, 2987, 2984, 1626, 1501, 1499, 1496, 1494, 1491, 1482, 1475, 1472, 1470, 1437, 1396, 1354, 1328, 1238, 1228, 1213, 1205, 1197, 1179, 1175, 1104, 1081, 1078, 1045, 1010, 983, 923, 907, 835, 818, 778, 762, 702, 684, 642, 564, 468, 400, 369, 338, 308, 285, 276, 263, 233, 222, 213, 192, 189, 185, 175, 169, 158, 128, 121, 107, 102, 93, 79, 64, 36, 25, -363]}, "positions_Å": {"the saddle": "Hf55 4.30 4.58 16.52; O56 6.73 6.89 13.46; O61 8.29 4.70 14.78; O67 8.00 8.78 14.78; O70 6.08 5.46 16.28; Hf71 7.39 6.70 15.34; O80 9.44 6.84 15.63; O98 6.44 8.01 16.66; H100 5.93 5.69 17.50; O101 5.44 5.67 18.55; Si124 6.66 5.45 19.59; C125 7.17 6.63 23.62; C126 7.35 5.83 22.33; C127 6.35 6.23 21.25; H128 7.88 6.31 24.39; H129 7.32 7.69 23.44; H130 6.16 6.49 24.01; H131 8.38 5.96 21.97; H132 7.24 4.76 22.55; H133 5.33 6.02 21.59; H134 6.39 7.32 21.10; C135 8.12 3.19 20.10; O136 6.91 3.82 19.65; H137 8.20 2.22 19.62; H138 8.08 3.04 21.18; H139 9.00 3.78 19.84; C140 8.41 7.44 19.09; O141 8.06 6.06 18.98; H142 7.54 8.09 18.93; H143 8.85 7.65 20.07; H144 9.14 7.67 18.31", "the surface after the step": "O51 3.92 2.79 15.21; Hf55 4.43 4.64 16.26; O56 6.74 6.89 13.48; O61 8.31 4.68 14.81; O67 8.01 8.79 14.77; O70 6.13 5.52 16.36; Hf71 7.41 6.70 15.38; O72 5.41 3.06 17.37; O80 9.46 6.83 15.63; O81 3.24 5.18 14.74; O94 3.36 6.44 16.94; O96 2.61 3.70 17.20; O98 6.65 8.03 16.79"}, "notes_on_the_results": {"doubts": ["The path's start lies 0.55 eV above the surface before the step. No path up to it was converged, so a higher saddle may lie there."]}}, {"sort": "loss of its tail with a proton of the face's", "equation": "C₅H₁₃O₂Si* + H* → C₃H₈ + C₂H₆O₂Si*", "reacting_bonds": {"where_the_path's_search_began": "with the proton of an OH bonded to two Hf, for the first molecule that was tried", "bonds_to_form": ["H97–C127"], "bonds_to_break": ["Si124–C127", "O72–H97"], "pairs_that_the_search_drew_together": ["Si124–O72"]}, "outcome": "One saddle was found on the path.", "values": [{"quantity": "energy of the highest saddle, from the surface before it", "eV": {"r²SCAN+rVV10": 2.25, "HSE06-D3(BJ)": 2.34, "optB88-vdW": 2.12, "rev-vdW-DF2": 2.09, "ωB97M-V": 2.36}, "agreement": "The slab's 5 methods with dispersion agree on the sign, and span 0.27 eV, or 12% of r²SCAN+rVV10's value."}, {"quantity": "reaction energy with all the products on the surface, from the surface before it", "eV": {"r²SCAN+rVV10": -0.13, "HSE06-D3(BJ)": -0.18, "optB88-vdW": -0.25, "rev-vdW-DF2": -0.23, "ωB97M-V": -0.08}, "agreement": "The slab's 5 methods with dispersion agree on the sign, and span 0.17 eV, or 131% of r²SCAN+rVV10's value."}, {"quantity": "reaction energy with the by-product in the gas, from the surface before it", "eV": {"r²SCAN+rVV10": 0.25, "HSE06-D3(BJ)": 0.23, "optB88-vdW": 0.25, "rev-vdW-DF2": 0.11, "ωB97M-V": 0.35}, "agreement": "The slab's 5 methods with dispersion agree on the sign, and span 0.24 eV, or 96% of r²SCAN+rVV10's value."}, {"quantity": "desorption energy of the by-product, which includes the surface's relaxation afterwards, with no barrier searched for", "eV": {"r²SCAN+rVV10": 0.38, "HSE06-D3(BJ)": 0.41, "optB88-vdW": 0.51, "rev-vdW-DF2": 0.34, "ωB97M-V": 0.43}, "agreement": "The slab's 5 methods with dispersion agree on the sign, and span 0.17 eV, or 45% of r²SCAN+rVV10's value."}], "states": [{"state": "the saddle", "is": "a saddle", "energy_eV": 2.25, "lengths_Å": {"H97–C127": 1.14, "Si124–C127": 2.34, "O72–H97": 1.85, "Si124–O72": 3.3}, "angles_deg": {"Si124–C127–H97": 58, "O72–H97–C127": 147}, "imaginary_wavenumber_per_cm": 63, "bonded_neighbours_Å": {"O72": "Hf74 1.99, Hf55 2.04", "H97": "C127 1.14", "Si124": "O101 1.55, O141 1.61, O136 1.62, C127 2.34", "C127": "H134 1.10, H133 1.10, H97 1.14, C126 1.52, Si124 2.34"}, "bader_charges_e": {"O72": -1.31, "H97": 0.11, "Si124": 3.21, "C127": -0.25}, "gap_eV": {"r²SCAN+rVV10": 4.2, "HSE06-D3(BJ)": 4.78}, "dipole_e_Å": 1.1, "other_bonds_since_the_reactants": "Hf71–O136 formed, and Hf71–O141 and Hf74–O120 parted"}, {"state": "the path's end", "is": "a minimum", "energy_eV": -0.13, "lengths_Å": {"H97–C127": 1.09, "Si124–C127": 4.68, "O72–H97": 2.87, "Si124–O72": 4.32}, "bonded_neighbours_Å": {"O72": "Hf55 1.97, Hf74 1.98", "H97": "C127 1.09", "Si124": "O101 1.58, O141 1.62, O98 1.66, O136 1.68", "C127": "H97 1.09, H134 1.09, H133 1.09, C126 1.52"}, "bader_charges_e": {"O72": -1.3, "H97": 0.01, "Si124": 3.31, "C127": 0.02}, "gap_eV": {"r²SCAN+rVV10": 4.32, "HSE06-D3(BJ)": 5.4}, "dipole_e_Å": 0.69, "other_bonds_since_the_reactants": "Hf24–O51, Hf71–O136 and O98–Si124 formed, and O51–Hf55, Hf71–O98, Hf71–O141 and Hf74–O120 parted"}, {"state": "the surface after the step", "is": "a minimum", "lengths_Å": {"Si124–O72": 4.3}, "bonded_neighbours_Å": {"O72": "Hf55 1.96, Hf74 1.98", "Si124": "O101 1.58, O141 1.62, O98 1.66, O136 1.68"}, "bader_charges_e": {"O72": -1.29, "Si124": 3.31}, "gap_eV": {"r²SCAN+rVV10": 4.32, "HSE06-D3(BJ)": 5.35}, "band_edges_from_the_vacuum_eV": {"r²SCAN+rVV10": {"highest_filled": -5.34, "lowest_empty": -1.02}, "HSE06-D3(BJ)": {"highest_filled": -6.01, "lowest_empty": -0.66}}, "dipole_e_Å": 0.76, "other_bonds_since_the_reactants": "Hf24–O51, Hf71–O136 and O98–Si124 formed, and O51–Hf55, Hf71–O98, Hf71–O141 and Hf74–O120 parted"}]}], "rates": {"about": "Rates are by transition-state theory, from each named method's energies on r²SCAN+rVV10's structures, with a value for each temperature. The spread is the range of the methods' logarithms. rev-vdW-DF2 and optB88-vdW are close kin, so their agreement shows little. Gases are ideal, with their translation, rigid rotation, symmetry number and spin. Calculated vibrations are r²SCAN+rVV10's harmonic ones, of the whole molecule and of the surface's light atoms that it engages. A small imaginary one counts as real, and any under 50 cm⁻¹ is raised to that. Estimated vibrations come from a rule of ours, which turns a gas's rigid motions into soft vibrations and is fitted to calculated ones, so their prefactors are only typical ones. On 919 calculated states, most of them outside that fit, it misses the free energy's thermal part by 12% on average (about 13-fold in a rate at 280 °C), and by far more with bulky ligands, so it's shifted to match a like calculated state where there is one. Every site is taken to cover 0.2 nm², to match the calculated one, to ignore its neighbours and to trap each molecule that strikes it while it's empty. Desorption follows from that by detailed balance. “At once” marks a constant over kT/h, about 10¹³ s⁻¹, where this theory fails and no spread is given. A reaction's rate is how fast an unreacted site is converted for good, if that were its only reaction. A layer's group that leaves as a molecule counts as lost only once it's in the gas. Tunnelling, other conformers and a weakly bound molecule's free gliding are left out, so the spread isn't the whole error. These are single steps on an ideal face, and not rates of growth.", "celsius": [150, 250, 350, 450], "reactions": [{"equation": "C₅H₁₃O₃Si* + H* → C₅H₁₄O₃Si", "vibrations": "calculated", "over_its_transition_state": {"log10_prefactor_per_second_at_250_C": 14.3, "arrhenius_activation_energy_eV_at_250_C": {"r²SCAN+rVV10": 1.09, "rev-vdW-DF2": 0.95, "optB88-vdW": 1.02, "HSE06-D3(BJ)": 1.06, "ωB97M-V": 1.22}, "log10_rate_constant_per_second": {"r²SCAN+rVV10": [1.3, 3.8, 5.5, 6.7], "rev-vdW-DF2": [3.0, 5.1, 6.6, 7.7], "optB88-vdW": [2.1, 4.5, 6.0, 7.2], "HSE06-D3(BJ)": [1.8, 4.2, 5.8, 7.0], "ωB97M-V": [-0.2, 2.5, 4.4, 5.8], "spread": [3.2, 2.6, 2.2, 1.9]}}, "log10_reverse_rate_constant_per_second": {"r²SCAN+rVV10": [12.7, 12.6, 12.6, 12.6], "rev-vdW-DF2": [12.8, 12.7, 12.7, 12.6], "optB88-vdW": [12.8, 12.7, 12.6, 12.6], "HSE06-D3(BJ)": [12.5, 12.5, 12.5, 12.5], "ωB97M-V": [12.3, 12.3, 12.3, 12.3], "spread": [0.5, 0.4, 0.4, 0.3]}, "desorption_of_its_by_product": {"log10_prefactor_per_second_at_250_C": 20.0, "arrhenius_activation_energy_eV_at_250_C": {"r²SCAN+rVV10": 1.05, "rev-vdW-DF2": 0.84, "optB88-vdW": 1.16, "HSE06-D3(BJ)": 1.04, "ωB97M-V": 1.06}, "log10_rate_constant_per_second": {"r²SCAN+rVV10": [7.5, 9.9, 11.5, 12.7], "rev-vdW-DF2": [10.0, 11.9, "at once", "at once"], "optB88-vdW": [6.1, 8.8, 10.5, 11.8], "HSE06-D3(BJ)": [7.5, 9.9, 11.5, 12.7], "ωB97M-V": [7.3, 9.7, 11.4, 12.5], "spread": [3.9, 3.1, null, null]}}, "log10_rate_per_site_per_second_if_it_were_the_only_reaction": {"r²SCAN+rVV10": [-3.9, 1.1, 4.4, 6.5], "rev-vdW-DF2": [0.2, 4.3, 6.5, 7.7], "optB88-vdW": [-4.5, 0.5, 3.9, 6.3], "HSE06-D3(BJ)": [-3.2, 1.6, 4.8, 6.8], "ωB97M-V": [-5.2, 0.0, 3.4, 5.6], "spread": [5.4, 4.3, 3.1, 2.1]}}, {"equation": "C₅H₁₃O₂Si* + H* → C₃H₈ + C₂H₆O₂Si*", "vibrations": "estimated", "over_its_transition_state": {"log10_prefactor_per_second_at_250_C": 14.3, "log10_rate_constant_per_second": {"r²SCAN+rVV10": [-12.2, -7.1, -3.7, -1.2], "rev-vdW-DF2": [-10.3, -5.6, -2.4, -0.1], "optB88-vdW": [-10.6, -5.9, -2.6, -0.3], "HSE06-D3(BJ)": [-13.2, -7.9, -4.4, -1.8], "ωB97M-V": [-13.5, -8.2, -4.5, -1.9], "spread": [3.2, 2.6, 2.1, 1.8]}}, "log10_rate_per_site_per_second_if_it_were_the_only_reaction": {"r²SCAN+rVV10": [-12.2, -7.1, -3.7, -1.2], "rev-vdW-DF2": [-10.3, -5.6, -2.4, -0.1], "optB88-vdW": [-10.6, -5.9, -2.6, -0.3], "HSE06-D3(BJ)": [-13.2, -7.9, -4.4, -1.8], "ωB97M-V": [-13.5, -8.2, -4.5, -1.9], "spread": [3.2, 2.6, 2.1, 1.8]}}]}, "notes_on_the_results": {"doubts": ["The layer is crowded, in that its weakest molecule gains 0.5 eV less than a lone one in r²SCAN+rVV10. Any one molecule's loss can relieve that, so a fast loss may only thin the layer."]}, "run_times": ["r²SCAN+rVV10 relaxation, with the learned potential PET-MAD choosing the steps, 3 runs (142 to 165 atoms): 80 to 238 s each on 16 vCPUs (AMD EPYC).", "r²SCAN+rVV10 single point, with a search for lower electronic states, 11 runs (142 to 165 atoms): 120 to 541 s each on 16 vCPUs (AMD EPYC).", "search for the step's paths with the learned potential PET-MAD and D3(BJ), 2 runs (165 atoms): 6,097 to 6,739 s each on 32 vCPUs (AMD EPYC).", "r²SCAN+rVV10 search for saddles and their ends in the DFT code, with the learned potential PET-MAD choosing the steps, 2 runs (165 atoms): 956 to 3,116 s each on 16 vCPUs (AMD EPYC, Intel Xeon).", "r²SCAN+rVV10 relaxation of a molecule in the DFT code, with the learned potential PET-MAD choosing the steps, 2 runs (11 to 23 atoms): 39 to 84 s each on 8 vCPUs (AMD EPYC).", "r²SCAN+rVV10 single point of a molecule in the DFT code, with a search for lower electronic states, 2 runs (11 to 23 atoms): 34 to 138 s each on 8 vCPUs (AMD EPYC, Intel Xeon).", "rev-vdW-DF2 single point of a molecule in the DFT code, with a search for lower electronic states, 2 runs (11 to 23 atoms): 24 to 96 s each on 8 vCPUs (AMD EPYC, Intel Xeon).", "optB88-vdW single point of a molecule in the DFT code, with a search for lower electronic states, 2 runs (11 to 23 atoms): 25 to 104 s each on 8 vCPUs (AMD EPYC, Intel Xeon).", "HSE06-D3(BJ) single point of a molecule in the DFT code, with a search for lower electronic states (23 atoms): 9 s on one H200.", "ωB97M-V single point of a molecule in the DFT code, with a search for lower electronic states (23 atoms): 14 s on one H200.", "rev-vdW-DF2 single point, with a search for lower electronic states (165 atoms): 113 s on 16 vCPUs (AMD EPYC).", "optB88-vdW single point, with a search for lower electronic states (165 atoms): 102 s on 16 vCPUs (AMD EPYC).", "HSE06-D3(BJ) single point, with a search for lower electronic states (165 atoms): 20 s on one H200.", "ωB97M-V single point, with a search for lower electronic states (165 atoms): 45 s on one H200.", "rev-vdW-DF2 single points on 3 structures in the DFT code, with a search for lower electronic states, 2 runs (165 atoms): 237 to 328 s each on 16 vCPUs (AMD EPYC).", "optB88-vdW single points on 3 structures in the DFT code, with a search for lower electronic states, 2 runs (165 atoms): 261 to 269 s each on 16 vCPUs (AMD EPYC).", "HSE06-D3(BJ) single points on 3 structures in the DFT code, with a search for lower electronic states, 2 runs (165 atoms): 62 to 72 s each on one H200.", "ωB97M-V single points on 3 structures in the DFT code, with a search for lower electronic states, 2 runs (165 atoms): 129 to 153 s each on one H200.", "HSE06-D3(BJ) single point of a molecule in the DFT code, with a search for lower electronic states (11 atoms): 39 s on 8 vCPUs (AMD EPYC).", "ωB97M-V single point of a molecule in the DFT code, with a search for lower electronic states (11 atoms): 76 s on 8 vCPUs (AMD EPYC).", "r²SCAN+rVV10 force constants by finite differences in the DFT code, 11 runs (142 to 165 atoms): 124 to 2,035 s each on 16 vCPUs (AMD EPYC, Intel Xeon).", "r²SCAN+rVV10 force constants by finite differences in the DFT code (23 atoms): 1,145 s on 8 vCPUs (AMD EPYC)."]}